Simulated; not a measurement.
{"formula": "Sb2F7", "space_group": "P2_1/m", "property": "point defect", "of": {"defect": "S on F's site", "site": ["F", "2e", 0.3424, 0.25, 0.624]}, "method": {"name": "HSE06 supercell at one k-point, with the atoms held where r²SCAN+rVV10 left them after a search in PBEsol, and corrected for its size", "program": "VASP 6.6.1, with our DFT code for the band gap and the permittivities, and pydefect 0.10.1 for the correction", "known_error": "Only two deep acceptors' levels were checked, which were 0.06 and 0.13 eV deeper than measured."}, "notes": ["Only the nearest neighbours are listed, so longer bonds may be left out.", "The remaining notes are on the crystal's structure and ground state.", "The gap of a halide in r²SCAN+rVV10 is typically 25 to 35% too narrow, by our tests."], "caution": "Some of these results are doubtful; see the notes after them.", "structure": {"cell": {"a": 4.664, "b": 10.726, "c": 10.687, "beta": 95.44}, "sites": [["Sb", "2e", 0.0788, 0.25, 0.4776], ["Sb", "2e", 0.6478, 0.25, 0.0795], ["Sb", "4f", 0.3055, 0.5608, 0.2274], ["F", "2e", 0.3424, 0.25, 0.624], ["F", "2e", 0.3667, 0.25, 0.935], ["F", "2e", 0.8087, 0.25, 0.3344], ["F", "2e", 0.8511, 0.25, 0.7868], ["F", "4f", 0.0905, 0.0091, 0.7829], ["F", "4f", 0.1367, 0.6246, 0.4476], ["F", "4f", 0.2434, 0.5803, 0.0414], ["F", "4f", 0.2955, 0.1241, 0.4062], ["F", "4f", 0.367, 0.129, 0.1512]], "relaxed_in": "r²SCAN+rVV10", "starting_structure": "a calculated one from the Materials Project"}, "values": {"host_band_gap_eV": 5.35, "stable_charges": [3, 1, 0, -1], "transition_levels": [{"charges": "+3/+1", "above_valence_band_eV": 1.52, "below_conduction_band_eV": 3.83}, {"charges": "+1/0", "above_valence_band_eV": 2.26, "below_conduction_band_eV": 3.09}, {"charges": "0/-1", "above_valence_band_eV": 2.42, "below_conduction_band_eV": 2.93}]}, "ground_state": {"method": "r²SCAN+rVV10", "program": "our DFT code", "energy_above_hull_meV_per_atom": 0, "magnetic_order": "none"}, "notes_on_the_results": {"notes": ["Charges from +3 to −1 were calculated, in a supercell of 108 atoms whose images lie 10.7 Å apart. There, at one mean-value k-point, away from Γ, VASP relaxed 18 defect structures with PBEsol, and then, with r²SCAN+rVV10, the best at each charge that the defect held. A relaxation stops, often at its first step in the second functional, once it is predicted to gain under 4 meV more in the first or 8 meV in the second, and that gain is counted. One that runs out of steps may have up to 50 meV left. The size correction (after Kumagai and Oba) uses a static permittivity of 5 to 45 by axis. Of three sites it is on the one that is lowest at a charge of −1, by 0.10 and 0.27 eV in PBEsol. Its other charges were started only there, and on another site its levels may differ. Of the nine sites that F has, only three were calculated.", "VASP then ran HSE06 on five of the defect's structures and on the perfect cell, with the atoms held. Those are the states that were stable in r²SCAN or might become so, and the hybrid hasn't tested any other charge. The valence-band top is the perfect cell's highest level, moved by r²SCAN's step from its k-point to the true top, and the gap of 5.3 eV is HSE06's by our DFT code. These values leave out spin–orbit coupling, which hardly changes the ground state's gap.", "As the Fermi level rises through the gap, the defect's charge goes from +3 to +1, then 0, then −1. (+3/+1) lies 1.52 eV above the valence-band top and 3.83 eV below the conduction-band bottom. It takes more than one electron at once (negative U), and there the charge +2 lies 0.18 eV higher. (+1/0) lies 2.26 eV above the valence-band top and 3.09 eV below the conduction-band bottom. (0/−1) lies 2.42 eV above the valence-band top and 2.93 eV below the conduction-band bottom.", "Counting from the valence-band top, the study from r²SCAN+rVV10's energies, in the same gap, has (+3/+1) at 1.42 eV; (+1/0) at 1.96 eV; (0/−1) at 2.41 eV.", "At a charge of −1, it has 1 Sb at 2.26 Å and 1 F at 2.75 Å, where F had 1 Sb at 1.90 Å and 1 F at 2.81 Å, and lies 0.3 Å off the site. At a charge of 0, with one unpaired electron and 66% of the atoms' spin on one S, it has 1 Sb at 2.34 Å and 1 F at 2.78 Å, where F had 1 Sb at 1.90 Å and 1 F at 2.81 Å, and lies 0.3 Å off the site. At a charge of +1, it has 1 F at 1.67 Å, where F had 1 Sb at 1.90 Å (of which 1 Sb is now 2.51 Å away), and lies 1.1 Å off the site. At a charge of +3, it has 2 F at 1.56 Å, where F had 1 Sb at 1.90 Å (of which 1 Sb is now 2.61 Å away), and lies 1.1 Å off the site, and 2 F atoms have moved 1.1 to 1.5 Å off their sites.", "At a charge of +2, HSE06 leaves a force of 0.9 eV/Å, net of any in the perfect cell, on an atom of a localised state that misses being stable by 0.18 eV, so that state might gain up to some tenths of an eV by relaxing.", "The charge 0 is stable by only 0.08 eV, which is within this method's error, so it may not be stable at all. HSE06 often makes so wide a gap too narrow, by a few tenths of an eV or, in the widest, by over 2 eV, so levels may lie further from one edge or both than is given, and one just inside the true gap may be missed."]}, "run_times": {"this_property": ["Our DFT code, r²SCAN single point, 2 runs (36 atoms): 13 s (20 k-points) and 61 s (72 k-points) on 4 vCPUs.", "Our DFT code, r²SCAN single point with band energies (36 atoms, 20 k-points, bands at 75 k-points): 3 s on one H100 GPU.", "Our DFT code, r²SCAN single point with band energies, 2 runs (36 atoms): 31 s (20 k-points, bands at 10 k-points) and 81 s (48 k-points, bands at 4 k-points) on 4 vCPUs.", "Our DFT code, HSE06 single point (36 atoms, 12 k-points): 99 s on 16 vCPUs (AMD EPYC).", "Our DFT code, r²SCAN DFPT Γ-point phonons, permittivity and Born charges with their ground state (36 atoms, 20 k-points, further k-points of its own for the field's response): 93 s on 16 vCPUs (AMD EPYC).", "pydefect, finite-size charge corrections, 23 runs: 2 to 5 s each on 4 vCPUs, summing to 84 s.", "Its runs, timed or not, include those on the perfect crystal, and the semilocal search for the defect's structures."]}}